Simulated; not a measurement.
{"formula": "RbHgClF2", "space_group": "P4/mmm", "property": "Bader charges", "method": {"name": "r²SCAN, with Bader's analysis of the density", "program": "our DFT code", "known_error": "In our tests on over 100 crystals, our DFT code's and VASP's mean charges of an element differed by 0.01 e in the median, and by about 0.3 e at most, in perchlorates, where our DFT code's match a calculation with all the electrons."}, "notes": ["A Bader charge is not an oxidation state: in a salt it's usually smaller, and in an alloy it also counts how the atoms share the space.", "Our own script averages the atoms' charges, and gives any maximum of the density on a bond between two like atoms of a non-metal or metalloid to those atoms.", "The values leave out spin–orbit coupling."], "structure": {"cell": {"a": 4.612, "c": 5.192}, "sites": [["Rb", "1a", 0, 0, 0], ["Hg", "1d", 0.5, 0.5, 0.5], ["Cl", "1c", 0.5, 0.5, 0], ["F", "2e", 0, 0.5, 0.5]], "relaxed_in": "r²SCAN", "starting_structure": "a calculated one from the Alexandria database"}, "values": {"mean_charges_e": {"Rb": 0.9, "Hg": 1.21, "Cl": -0.62, "F": -0.74}, "mean_basin_volumes_Å3": {"Rb": 27.9, "Hg": 18.3, "Cl": 28.0, "F": 17.9}}, "ground_state": {"method": "r²SCAN", "program": "our DFT code", "energy_above_hull_meV_per_atom": 61, "magnetic_order": "none"}, "notes_on_the_results": {"notes": ["The remaining notes are on the crystal's structure and ground state.", "At its size, the gap in r²SCAN is typically 20 to 40% too narrow, by our tests, and can be under half the real one."]}, "run_times": {"this_property": ["Our DFT code, r²SCAN single point with Bader charges (5 atoms, 320 k-points): 7 s on 4 vCPUs (Intel Xeon)."]}}